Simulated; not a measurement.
{"formula": "NpP2S6", "space_group": "P4_2/m", "property": "relaxed structure and formation energy", "method": {"name": "r²SCAN+rVV10", "program": "dft", "known_error": "On compounds of Pa to Cm in our tests, with or without rVV10, it missed over 50 measured formation enthalpies by 0.07 to 0.08 eV per atom and 147 volumes by 2.2% on average."}, "notes": ["A learned potential took the relaxation's first steps, and DFT finished it. No distortion of lower symmetry was looked for, except any that an order of spins or orbitals brings, so the crystal may be unstable against one.", "The values with spin–orbit coupling rest on a further run, with no atom moved and the spins started along c. All the others leave it out. With Pa to Cm we haven't tested the coupling's effect on the formation energy against measurement, and it can differ much between functionals and between programs.", "The hull is built from a list of measured and predicted phases of these elements, in the same method. Most of those were relaxed by a learned potential and then loosely by DFT, which in a few left the potential's cell as it was.", "In our tests the cohesive energies of Th to Cm missed by up to 1 eV per atom.", "A label such as S1 counts that element's sites, in the structure's order.", "Our list of phases has no other structure of this formula, so none was compared.", "A partly filled 5f shell has several states in r²SCAN, and a calculation can end in one that is up to 0.1 eV per atom above the lowest, with another gap and another ranking of the magnetic orders.", "The moments on neptunium are the spins alone, without the orbital moment, which opposes the spin and is usually as large or larger. The real moments on neptunium, and their order, may be quite different, or they may vanish.", "Neptunium has no stable isotope, so this crystal is radioactive.", "r²SCAN+rVV10 can choose the wrong magnetic order, or give one to a crystal that really has none."], "structure": {"cell": {"a": 6.828, "c": 9.735}, "sites": [["Np", "2e", 0, 0, 0.25], ["P", "4j", 0.0606, 0.3472, 0], ["S", "4j", 0.1812, 0.8282, 0], ["S", "8k", 0.2188, 0.3184, 0.1731]], "relaxed_in": "r²SCAN+rVV10", "before_relaxation": {"source": "a guess, made by putting other elements into another crystal's structure, and relaxing or resizing it with learned potentials", "space_group": "P4_2/m", "cell": {"a": 6.969, "c": 9.751}, "sites": [["Np", "2e", 0, 0, 0.25], ["P", "4j", 0.0595, 0.3487, 0], ["S", "4j", 0.1738, 0.8265, 0], ["S", "8k", 0.2108, 0.3196, 0.1733]]}}, "values": {"formation_energy_eV_per_atom": -0.818, "energy_above_hull_meV_per_atom": 10, "cohesive_energy_eV_per_atom": 4.2, "band_gap_eV": 0.8, "gap_is_direct": false, "least_direct_gap_eV": 0.82, "density_g_per_cm3": 3.6, "volume_Å3_per_atom": 25.21, "magnetic_order": "antiferromagnetic", "kind_of_order_is_decided_in_this_method": true, "net_moment_μB_per_formula_unit": 0.0, "formation_energy_with_spin_orbit_eV_per_atom": -0.813, "band_gap_with_spin_orbit_eV": 0.75, "dimensions_of_bonding": 3, "is_polar": false, "nearest_neighbours_Å": {"P–S": 2.01, "Np–S": 2.74}, "neighbours": {"Np": "8 S (4 at 2.74 and 4 at 2.97 Å) [NpS₈ triangular dodecahedron]", "P": "3 S (2 at 2.01 and 1 at 2.04 Å) and 1 P at 2.24 Å", "S1": "1 P at 2.04 Å and 2 Np at 2.97 Å", "S2": "1 P at 2.01 Å and 1 Np at 2.74 Å"}, "lowest_mixture_of_other_formulas": [{"formula": "NpPS4", "space_group": "I4_1/acd", "share_of_atoms": 0.606, "formation_energy_eV_per_atom": -1.132, "structure_is_from": "the Materials Project"}, {"formula": "P4S7", "space_group": "P2_1/c", "share_of_atoms": 0.222, "formation_energy_eV_per_atom": -0.223, "structure_is_from": "the Materials Project"}, {"formula": "Np(P2S6)2", "space_group": "I4_1/a", "share_of_atoms": 0.172, "formation_energy_eV_per_atom": -0.544, "structure_is_from": "the Materials Project"}], "energy_above_that_mixture_meV_per_atom": 10}, "notes_on_the_results": {"notes": ["Through its 8 S, Np shares edges with 2 Np and 4 P. Through its 3 S, P shares edges with 2 Np.", "The formation energy is relative to α-Np, black P (measured enthalpies usually start from red P or else from white P, which lies higher) and orthorhombic S₈.", "The relaxed crystal is itself among the listed phases, one built by analogy with a form of UP₂S₆.", "In its magnetic order, a distortion strains the crystal by up to 2.3% and shifts atoms by up to 0.07 Å, which is averaged out in the structure that is given. Before that averaging, Np has 8 S at 2.73 to 3.00 Å.", "Its gap is called direct or indirect in the zone of the magnetic cell, which is twice as large as the crystal's primitive cell and folds its bands. r²SCAN puts the filled 5f levels of neptunium too high and the empty ones too low, so the real gap may be much wider than r²SCAN's."]}, "run_times": {"relaxation_and_ground_state": ["The learned potential PET-OMat, first guess at the structure, which DFT may not use (18 atoms): 9 s on 4 vCPUs (AMD EPYC).", "r²SCAN+rVV10 single point, 25 runs (spin-polarised): from 20 s (18 atoms, 36 k-points) to 6.1 min (36 atoms, 64 k-points) on 16 vCPUs, summing to 32 min.", "r²SCAN+rVV10 relaxation, 4 runs (spin-polarised): from 4.1 min (18 atoms, 36 k-points, 13 steps) to 14 min (36 atoms, 18 k-points, 9 steps) on 16 vCPUs, summing to 33 min.", "r²SCAN+rVV10 single point with band energies, 3 runs (36 atoms, spin-polarised): from 3.6 min (18 k-points, bands at 12 k-points) to 5.9 min (64 k-points, bands at 75 k-points) on 16 vCPUs (Intel Xeon), summing to 14 min.", "r²SCAN+rVV10+SOC single point with band energies (36 atoms, 18 k-points, bands at 12 k-points): 10 min on 16 vCPUs (AMD EPYC).", "Together these used 24 vCPU-hours."]}}